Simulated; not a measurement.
{"formula": "RbSc(SeO3)2", "space_group": "P6_3mc", "property": "the gap, split-off energies, and Rashba and valley splittings of an insulator", "method": {"name": "a study of the band edges with spin–orbit coupling, starting from the crystal as relaxed in r²SCAN", "program": "dft", "settings": {"functional": "r2SCAN"}, "run_in": "r²SCAN with spin–orbit coupling", "as_run": ["The DFT code calculated the crystal again in r²SCAN with spin–orbit coupling, self-consistently and with no atom moved."], "in_general": "The DFT code finds the band edges self-consistently with spin–orbit coupling, on the ground state's structure. A Rashba or other linear coefficient is half the slope at which the spins' branches part, from where time reversal joins them. In r²SCAN, split-off energies lie typically 5% under the measurements in Carrier and Wei (arXiv:cond-mat/0403409). One giant Rashba splitting matches Sakano's photoemission (arXiv:1205.3005). The gaps are too narrow. The DFT code gives the levels and spins. Our own scripts take their differences and slopes, and take the crystal field out of a split-off energy by Hopfield's model."}, "notes": ["The DFT code calculated the crystal again in r²SCAN with spin–orbit coupling, self-consistently and with no atom moved."], "values": {"band_gap_with_spin–orbit_coupling_in_r²SCAN_in_eV": 4.72, "split-off_energy_of_the_valence_edge_in_r²SCAN_in_eV": null, "spin_splitting_at_the_valence_edge_in_r²SCAN_in_meV": 1, "linear_coefficient_of_the_valence_edge's_spin_splitting_in_r²SCAN_in_eV_Å": null, "share_of_Rashba's_pattern_in_the_valence_edge's_spins_in_r²SCAN_in_%": null, "share_of_the_valence_edge's_spins_on_one_axis_in_r²SCAN_in_%": null, "overall_share_of_the_valence_edge's_spins_on_one_axis_in_r²SCAN_in_%": null, "split-off_energy_of_the_conduction_edge_in_r²SCAN_in_eV": null, "spin_splitting_at_the_conduction_edge_in_r²SCAN_in_meV": 0, "linear_coefficient_of_the_conduction_edge's_spin_splitting_in_r²SCAN_in_eV_Å": 0.04, "share_of_Rashba's_pattern_in_the_conduction_edge's_spins_in_r²SCAN_in_%": 0, "share_of_the_conduction_edge's_spins_on_one_axis_in_r²SCAN_in_%": null, "overall_share_of_the_conduction_edge's_spins_on_one_axis_in_r²SCAN_in_%": null, "valley_splitting_of_the_valence_edge_in_r²SCAN_in_meV": 0}, "structure": {"cell": {"a": 5.622, "c": 12.263}, "sites": [["Rb", "2b", "1/3", "2/3", 0], ["Sc", "2b", "1/3", "2/3", 0.3092], ["Se", "2a", 0, 0, 0.3441], ["Se", "2b", "1/3", "2/3", 0.6527], ["O", "6c", 0.1559, 0.8441, 0.4084], ["O", "6c", 0.4904, 0.5096, 0.7119]], "relaxed_in": "r²SCAN", "starting_structure": "a measured one from the Crystallography Open Database"}, "notes_on_the_results": {"notes": ["Band gap with the coupling: 4.72 eV, indirect, from a point near k = (0.08, 0.08, 0) to Γ, against 4.72 eV without it. At the conduction edge's k-point the direct gap is only 11 meV wider. Here k is in the reciprocal axes of the conventional cell.", "Without the coupling, neither edge is a threefold level that lies clear of the other bands, so no split-off energy is given.", "Spins at the valence edge: the band's two branches lie 1.1 meV apart. The edge lies 0.186 Å⁻¹ from Γ, where time reversal makes them meet, and 11 meV higher than the band there. That is more than the splitting, so the edge has been moved by something else, and no linear coefficient describes it.", "Spins at the conduction edge: the band's two branches lie within 1 meV of each other. Near Γ they have no splitting that is linear in k, or one with a coefficient under 0.05 eV Å. The fit gives about 0.042, which is too small for this tool to resolve."]}, "run_times": {"this_calculation": ["r²SCAN+SOC single point with band energies (20 atoms, 32 k-points, with a search for the band edges over many further k-points): 55 s on 16 vCPUs (AMD EPYC)."]}}